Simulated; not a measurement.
{"formula": "Cu2MgSnTe4", "space_group": "I-4", "property": "point defect", "of": {"defect": "Cu on Mg's site"}, "method": {"name": "HSE06 supercell at one k-point, with the atoms held where r²SCAN+rVV10 left them after a search in PBEsol, and corrected for its size", "program": "VASP 6.6.1, with our DFT code for the band gap and the permittivities, our DFT code for the step to the valence-band top, and pydefect 0.10.1 for the correction", "known_error": "This sort of defect wasn't checked systematically, but donors' levels deeper than 0.1 eV were 0.3 eV from measured ones on average, and anion vacancies' 0.5 eV. Any check of this hybrid's levels against measurement, here or in the notes, used r²SCAN's step from the supercell's highest filled level to the valence-band top. None was repeated with the hybrid's own step, which is used here. That step is calculated in our DFT code, and is taken to be the same in VASP."}, "notes": ["Where Cu has a partly filled d or f shell, its levels are less sure, since its structures and spins come from semilocal functionals, and a hybrid too can misplace such a shell.", "Only the nearest neighbours are listed, so longer bonds may be left out.", "A shallow level's depth isn't the hybrid's own, since the model takes its mass and permittivity from the study in r²SCAN.", "The remaining notes are on the crystal's structure and ground state.", "The ground state's two gaps alone don't show whether spin–orbit coupling has inverted the bands.", "r²SCAN+rVV10 puts Cu's and Ag's filled d levels too high, so such a compound's gap is typically 0.6 to 1.1 eV too narrow, and can close.", "With spin–orbit coupling a gap in r²SCAN+rVV10 is usually too narrow, unless the bands are inverted, so it needn't be nearer the real one than the gap without."], "caution": "Some of these results are doubtful; see the notes after them.", "structure": {"cell": {"a": 6.178, "c": 12.358}, "sites": [["Cu", "2a", 0, 0, 0], ["Cu", "2c", 0, 0.5, 0.25], ["Mg", "2b", 0, 0, 0.5], ["Sn", "2d", 0, 0.5, 0.75], ["Te", "8g", 0.2196, 0.2509, 0.1233]], "relaxed_in": "r²SCAN+rVV10", "starting_structure": "a calculated one from the Open Quantum Materials Database"}, "values": {"host_band_gap_eV": 0.71, "stable_charges": [0, -1], "transition_levels": [{"charges": "0/-1", "above_valence_band_eV": 0.05, "below_conduction_band_eV": 0.66, "kind": "shallow acceptor"}]}, "ground_state": {"method": "r²SCAN+rVV10", "program": "our DFT code", "energy_above_hull_meV_per_atom": 30, "magnetic_order": "none"}, "notes_on_the_results": {"notes": ["Charges from +1 to −3 were calculated, in a supercell of 48 atoms whose images lie 11.6 Å apart. There, at one mean-value k-point, away from Γ, VASP relaxed 15 defect structures with PBEsol, and then, with r²SCAN+rVV10, the best at each charge that the defect held. A relaxation stops, often at its first step in the second functional, once it is predicted to gain under 4 meV more in the first or 8 meV in the second, and that gain is counted. One that runs out of steps may have up to 50 meV left. The size correction (after Kumagai and Oba) uses a static permittivity of 11.8 to 12.0 by axis, from our DFT code's perturbation theory with r²SCAN. That functional gives this crystal a direct gap of only 0.30 eV, so the permittivity is a rough one, from a coarse k-mesh that avoids the points of high symmetry.", "VASP then ran HSE06 on three of the defect's structures and on the perfect cell, with the atoms held. Those are the states that were stable in r²SCAN or might become so, with any other spin that lay lowest in PBEsol but that neither of the two could hold, and the hybrid hasn't tested any other charge. The valence-band top is the perfect cell's highest level, moved by HSE06's own step from its k-point to the true top, and the gap of 0.7 eV is HSE06's by our DFT code. These values leave out spin–orbit coupling, which narrows the ground state's gap by 0.15 eV. The step from the perfect cell's highest filled level to the valence-band top is 0.36 eV, by two HSE06 runs in our DFT code on r²SCAN+rVV10's structures: the perfect supercell at its one k-point, and the crystal's own cell on a k-mesh. Having only one k-point shifts that level, usually downwards through the exact exchange, and counting the step from it cancels that error.", "As the Fermi level rises through the gap, the defect's charge goes from 0 to −1. (0/−1) is shallow: no deeper state of its hole was found, and a hydrogen-like model with a calculated band mass of 0.49 free-electron masses binds it by roughly 0.047 eV. No positive state was found to be stable in the gap (though the crossing (+1/−1) lies only 0.15 eV inside the valence band).", "Counting from the valence-band top, the study from r²SCAN+rVV10's energies, in the same gap, has (0/−1) shallow, about 0.047 eV from the valence-band top by a hydrogen-like model.", "At a charge of −1, it has 4 Te at 2.58 Å, where Mg had 4 Te at 2.77 Å."]}, "run_times": {"this_property": ["Our DFT code, r²SCAN single point, 2 runs (8 atoms): 8 s (36 k-points) and 13 s (144 k-points) on 4 vCPUs (AMD EPYC).", "Our DFT code, r²SCAN single point with band energies, 3 runs (8 atoms, 5×5×5 k-mesh): from 11 s (bands at 3 k-points) to 29 s (bands at 80 k-points) on 4 vCPUs (AMD EPYC), summing to 53 s.", "Our DFT code, HSE06 single point with band energies, 2 runs (8 atoms, 75 k-points): 70 s (bands at 3 k-points) and 91 s (bands at 2 k-points) on 16 vCPUs.", "Our DFT code, HSE06 single point (8 atoms, 75 k-points): 54 s on 16 vCPUs (Intel Xeon).", "Our DFT code, r²SCAN single point with band energies (8 atoms, 75 k-points, bands at 4 k-points): 14 s on 4 vCPUs (Intel Xeon).", "Our DFT code, r²SCAN DFPT permittivity and Born charges with their ground state (8 atoms, 32 k-points): 14 min on 4 vCPUs (Intel Xeon).", "Our DFT code, r²SCAN DFPT Γ-point phonons with their ground state (8 atoms, 32 k-points): 14 min on 16 vCPUs (Intel Xeon).", "pydefect, finite-size charge corrections, 18 runs: 2 to 3 s each on 4 vCPUs, summing to 38 s.", "Our DFT code, HSE06 single point of the perfect supercell for the step to the valence-band top (48 atoms, 1 k-point): 11 s on 16 vCPUs (Intel Xeon).", "Our DFT code, HSE06 single point with band edges for the step to the valence-band top (8 atoms, 100 k-points): 23 s on 16 vCPUs (Intel Xeon).", "Its runs, timed or not, include those on the perfect crystal, and the semilocal search for the defect's structures."]}}